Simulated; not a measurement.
{"formula": "Gd3TaO7", "space_group": "C222_1", "property": "band gap and magnetic moments under pressure", "method": {"name": "r²SCAN, from cells of slightly less and more volume with the shape and atoms relaxed, at 0 K", "program": "dft", "known_error": "In our tests of r²SCAN on nine mostly stiff crystals without moments, the gap's dE/d ln V was on average 1.0 eV from the measured one and its dE/dP 7 meV per GPa, though a soft crystal's error per GPa can be many times that, and those tests say nothing of a magnet's slopes."}, "notes": ["The slopes leave out spin–orbit coupling, which can change them.", "The remaining notes are on the crystal's structure and ground state.", "In a wide-gap oxide of Ti, V, Nb, Ta, Mo or W, the gap in r²SCAN is typically 0 to 15% below the measured edge of absorption, by our tests.", "r²SCAN can choose the wrong magnetic order, or give one to a crystal that really has none."], "caution": "Some of these results are doubtful; see the notes after them.", "values": {"gap_slope_with_pressure_meV_per_GPa": -1.7, "gap_slope_with_log_volume_eV": 0.23, "least_direct_gap_slope_with_log_volume_eV": null, "log_moment_slope_with_log_volume": 0.03, "hydrostatic_bulk_modulus_GPa": 137}, "structure": {"cell": {"a": 7.589, "b": 10.627, "c": 7.524}, "sites": [["Gd", "4a", 0.0319, 0, 0], ["Gd", "8c", 0.233, 0.2678, 0.758], ["Ta", "4a", 0.5018, 0, 0], ["O", "4b", 0, 0.1288, 0.25], ["O", "4b", 0, 0.563, 0.25], ["O", "4b", 0, 0.8614, 0.25], ["O", "8c", 0.1783, 0.3727, 0.0414], ["O", "8c", 0.2027, 0.3781, 0.4759]], "relaxed_in": "r²SCAN", "starting_structure": "a calculated one from the Alexandria database"}, "ground_state": {"method": "r²SCAN", "program": "dft", "energy_above_hull_meV_per_atom": 0, "band_gap_eV": 3.94, "band_gap_with_spin_orbit_eV": 3.86, "magnetic_order": "antiferromagnetic", "kind_of_order_is_decided_in_this_method": false}, "notes_on_the_results": {"notes": ["With 2% less and more volume (steps of 0.02 in ln V), and the shape and atoms relaxed, in the same magnetic order, the pressure changes by +2.80 and −2.66 GPa, which is a bulk modulus of 137 GPa. Each 1% of volume changes a by 0.59%, b by 0.26% and c by 0.14%.", "The r²SCAN gap changes by −6 meV when squeezed and by +3 meV when stretched, so dE/d ln V is 0.23 eV and dE/dP is −1.7 meV per GPa. The two sides differ, so that slope is rough.", "The least direct gap changes by −9 meV when squeezed and by −34 meV when stretched. Those make no single slope. The squeezed side alone gives a dE/d ln V of 0.45 eV and the stretched side −1.72, and neither counts as a result.", "The integral of the spin density's size, which is 1.92 μB per atom, changes by −0.06% when squeezed and by +0.06% when stretched, so d ln m/d ln V is 0.03.", "A slope of under 1 eV in the volume is within the method's error, so even its sign is unsure.", "The remaining notes are on the crystal's structure and ground state.", "The magnetic order is undecided, since the lowest states are too close to rank with confidence.", "The gap depends on the order: in r²SCAN and on the same k-points, another state, with a net moment of 7.0 μB per formula unit, has a gap that is 0.19 eV narrower."]}, "run_times": {"this_property": ["r²SCAN relaxation in a fixed cell, 8 runs (22 atoms, 128 k-points, spin-polarised): from 80 s (4 steps) to 1.9 min (5 steps) on 16 vCPUs (AMD EPYC), summing to 13 min.", "r²SCAN single point with band energies, 3 runs (22 atoms, 128 k-points, bands at 42 k-points, spin-polarised): 44 to 54 s each on 16 vCPUs (AMD EPYC), summing to 2.5 min.", "Together these used 4.3 vCPU-hours."]}}